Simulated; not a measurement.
{"material": "amorphous Hf₇₇Al₂₃ oxide", "family": "amorphous high-κ oxides", "design": {"base": "Hf", "second": "Al", "second_percent": 23, "third": null, "third_percent": 0, "fourth": null, "fourth_percent": 0, "nitrogen": 0}, "nominal_atomic_percent": {"Al": 7.97, "Hf": 26.69, "O": 65.34}, "method": "One cell of this glass, which learned potentials quenched from the melt and DFT then relaxed. One cell's values scatter about the glass's. Springs kept the hot anions from pairing. So fast a quench leaves more disorder than a real glass has, and the composition may really crystallise or unmix. VASP then calculated the cells in r²SCAN+rVV10 at one k-point, without spin. A cell counts as relaxed if no force is over 0.15 eV/Å. A learned potential proposes how the ions follow a strain or a field, and directions in which it slides are pinned. That can leave one cell's modulus a fifth too high. The moduli are Voigt's averages, an upper bound. Neighbours are counted within 1.32 times the cation's usual distance to its three nearest anions, and their means are over the cations. The mean bond length averages each kind of bond's median. The formation energy is from the elements' crystals and molecules, whose runs had their own cutoff and k-meshes, with no correction. The electrons' responses are plain r²SCAN's. The spectrum is of independent electrons on a finer mesh, with the empty bands raised by HSE06's shift. Tauc's line is fitted where α is 30,000 to 200,000 per cm, and no gap is given where it ends well below the cells' lowest transitions. The index is at 633 nm, from ε∞ in a finite field, with that spectrum's dispersion.", "check_against_measurements": {"summary": "Against measurements on dense films and bulk glasses of oxides and oxynitrides, this method's mean error, and its root-mean-square error in a change, were: density 1% low and 5% (45 cases); Young's modulus 18% low and 21% (29 cases); index 1% high and 3% (34 cases); dielectric constant κ 3% low and 37% (76 cases); Tauc gap 13% low and 23% (31 cases, and 1 with no value). Over amorphous materials of all sorts, they were 1% high and 2% for 50 bond lengths, and 1% high and 13% for 53 coordination numbers. No formation energy or thermal conductivity was compared.", "properties": {"density": {"bar": "met", "least_change_taken_as_resolved": "12%"}, "Young's modulus": {"bar": "missed, with an error in a change of 21% (23% among films), against a bar of 11% and 64% for predicting no change", "least_change_taken_as_resolved": "26%"}, "refractive index": {"bar": "missed, with an error in a change of 4.1% among films, against a bar of 3.5% and 19% for predicting no change", "least_change_taken_as_resolved": "7%"}, "dielectric constant κ": {"bar": "missed, with an error in a change of 37% (45% among films), against a bar of 15% and 90% for predicting no change", "least_change_taken_as_resolved": "57%"}, "Tauc gap": {"bar": "missed, with an error in a change of 23%, against a bar of 9% and 39% for predicting no change", "least_change_taken_as_resolved": "26%"}, "mean bond length": {"bar": "missed, with an error in a change of 2.7% among films, against a bar of 2% and 22% for predicting no change", "least_change_taken_as_resolved": "4%"}, "mean coordination number": {"bar": "missed, with an error in a change of 13% (15% among films), against a bar of 10% and 69% for predicting no change", "least_change_taken_as_resolved": "17%"}}}, "atoms_in_the_cell": {"Al": 8, "Hf": 27, "O": 66}, "density_g_per_cm3": 8.514, "youngs_modulus_gpa": 156.409, "mean_coordination": 6.2, "mean_bond_length_angstrom": 2.066, "formation_energy_ev_per_atom": -3.627, "static_dielectric_constant": 18.182, "refractive_index": 2.032, "tauc_gap_ev": 5.552, "bulk_modulus_gpa": 120.61, "shear_modulus_gpa": 60.913, "electronic_dielectric_constant": 4.02, "hse06_gap_between_levels_at_gamma_ev": 5.267, "failures": [], "structure_from_the_learned_potential": {"cubic_cell_side_angstrom": 10.609, "positions_angstrom": {"Al": [[7.306, 10.083, 0.673], [8.111, 10.197, 8.123], [6.442, 8.254, 9.163], [4.096, 7.942, 5.252], [7.236, 7.913, 6.105], [3.174, 7.892, 8.185], [9.332, 4.656, 2.384], [1.629, 4.731, 1.736]], "Hf": [[7.8, 1.898, 2.531], [1.642, 3.026, 6.96], [2.972, 0.414, 3.11], [0.363, 10.419, 8.587], [4.07, 4.916, 9.828], [0.37, 5.18, 8.916], [2.762, 0.098, 6.266], [10.38, 0.003, 1.435], [5.274, 4.885, 6.216], [9.862, 5.668, 5.829], [1.95, 2.539, 10.088], [5.773, 1.966, 8.368], [0.171, 2.248, 3.97], [8.558, 7.498, 3.239], [6.022, 10.555, 5.644], [8.931, 7.61, 10.56], [4.084, 9.74, 10.301], [1.546, 7.91, 0.146], [8.057, 2.374, 5.815], [7.695, 5.053, 8.267], [4.624, 4.158, 2.604], [5.006, 1.616, 0.997], [9.853, 9.72, 5.487], [1.484, 8.024, 3.35], [4.999, 7.601, 1.944], [2.294, 5.224, 5.123], [9.218, 2.584, 9.998]], "O": [[1.864, 1.657, 5.253], [5.708, 8.497, 5.329], [2.761, 4.804, 3.242], [4.722, 8.32, 8.864], [7.852, 9.344, 9.712], [4.877, 5.726, 1.186], [6.793, 6.206, 6.569], [9.758, 1.206, 5.647], [5.963, 8.712, 0.467], [9.498, 9.329, 7.496], [4.614, 0.671, 7.186], [8.663, 4.139, 6.563], [1.934, 9.722, 4.361], [4.214, 0.072, 4.712], [2.292, 9.192, 9.176], [5.767, 0.443, 9.919], [8.605, 8.96, 1.528], [7.485, 2.941, 8.985], [3.221, 8.675, 6.604], [7.225, 0.864, 7.169], [3.804, 6.34, 5.943], [1.397, 9.297, 1.702], [6.896, 8.914, 7.543], [6.467, 0.472, 1.905], [0.605, 3.84, 5.275], [0.958, 9.93, 6.701], [10.193, 8.751, 3.638], [4.136, 10.228, 1.725], [1.438, 6.581, 1.766], [9.445, 6.179, 7.739], [6.626, 7.503, 3.029], [8.54, 0.899, 0.654], [8.751, 3.327, 1.347], [1.221, 1.251, 2.49], [1.939, 1.248, 8.018], [8.977, 6.32, 1.54], [6.188, 3.165, 6.709], [3.483, 8.034, 0.632], [3.939, 2.162, 2.704], [0.408, 1.258, 10.507], [3.222, 1.029, 10.541], [0.951, 6.692, 4.797], [0.241, 3.095, 8.541], [0.338, 3.964, 2.691], [2.614, 6.491, 9.196], [3.087, 3.877, 0.854], [9.275, 0.891, 8.694], [9.112, 4.645, 9.638], [0.056, 6.809, 10.033], [5.454, 4.726, 4.255], [8.867, 7.499, 5.429], [9.464, 0.77, 3.067], [0.827, 4.201, 0.15], [7.864, 9.684, 5.221], [8.789, 3.054, 3.995], [10.482, 9.239, 10.284], [4.914, 2.963, 9.92], [6.162, 3.087, 1.821], [3.36, 3.805, 6.16], [6.792, 1.466, 4.492], [7.379, 6.787, 9.506], [2.685, 3.845, 8.717], [3.609, 7.729, 3.544], [1.134, 5.268, 7.017], [5.444, 5.114, 8.443], [9.042, 5.608, 3.87]]}}, "structure_relaxed_by_dft": {"cubic_cell_side_angstrom": 10.591, "positions_angstrom": {"Al": [[7.304, 10.056, 0.666], [8.098, 10.191, 8.11], [6.431, 8.239, 9.137], [4.093, 7.946, 5.231], [7.237, 7.913, 6.094], [3.159, 7.881, 8.154], [9.296, 4.645, 2.406], [1.611, 4.718, 1.73]], "Hf": [[7.787, 1.886, 2.541], [1.626, 3.029, 6.952], [2.955, 0.376, 3.069], [0.36, 10.41, 8.589], [4.054, 4.919, 9.823], [0.379, 5.17, 8.902], [2.756, 0.11, 6.245], [10.361, 10.583, 1.447], [5.262, 4.885, 6.198], [9.849, 5.666, 5.826], [1.968, 2.519, 10.07], [5.761, 1.979, 8.352], [0.181, 2.252, 3.961], [8.534, 7.493, 3.23], [6.01, 10.54, 5.627], [8.908, 7.578, 10.536], [4.082, 9.715, 10.268], [1.542, 7.898, 0.141], [8.057, 2.37, 5.813], [7.674, 5.027, 8.251], [4.604, 4.139, 2.588], [5.015, 1.582, 1.004], [9.863, 9.709, 5.476], [1.469, 8.007, 3.342], [4.98, 7.609, 1.93], [2.291, 5.217, 5.119], [9.22, 2.591, 9.995]], "O": [[1.856, 1.665, 5.24], [5.707, 8.487, 5.321], [2.747, 4.785, 3.237], [4.712, 8.289, 8.829], [7.853, 9.322, 9.689], [4.86, 5.716, 1.183], [6.798, 6.2, 6.556], [9.761, 1.219, 5.65], [5.959, 8.687, 0.441], [9.486, 9.329, 7.483], [4.608, 0.679, 7.161], [8.674, 4.125, 6.567], [1.891, 9.715, 4.36], [4.194, 0.045, 4.685], [2.285, 9.183, 9.15], [5.774, 0.438, 9.9], [8.583, 8.937, 1.523], [7.458, 2.928, 9.005], [3.208, 8.665, 6.577], [7.21, 0.872, 7.158], [3.807, 6.339, 5.915], [1.445, 9.303, 1.699], [6.885, 8.915, 7.526], [6.476, 0.446, 1.912], [0.611, 3.845, 5.264], [0.965, 9.917, 6.702], [10.17, 8.744, 3.591], [4.174, 10.158, 1.724], [1.438, 6.568, 1.759], [9.437, 6.177, 7.732], [6.599, 7.504, 3.024], [8.542, 0.891, 0.669], [8.736, 3.316, 1.359], [1.212, 1.253, 2.472], [1.948, 1.258, 8.02], [8.964, 6.304, 1.552], [6.21, 3.186, 6.711], [3.485, 7.999, 0.6], [3.916, 2.132, 2.682], [0.421, 1.239, 10.477], [3.213, 0.994, 10.557], [0.943, 6.683, 4.788], [0.228, 3.091, 8.521], [0.328, 3.962, 2.699], [2.59, 6.486, 9.172], [3.064, 3.878, 0.853], [9.251, 0.897, 8.691], [9.091, 4.64, 9.624], [0.053, 6.788, 10.024], [5.443, 4.715, 4.235], [8.869, 7.506, 5.417], [9.45, 0.763, 3.088], [0.793, 4.154, 0.156], [7.866, 9.685, 5.219], [8.775, 3.058, 3.992], [10.465, 9.216, 10.283], [4.851, 2.943, 9.899], [6.146, 3.068, 1.807], [3.363, 3.807, 6.171], [6.776, 1.477, 4.486], [7.363, 6.766, 9.476], [2.641, 3.876, 8.714], [3.588, 7.734, 3.533], [1.14, 5.265, 6.997], [5.422, 5.092, 8.424], [9.004, 5.6, 3.885]]}}, "run_times": ["melt and quench on the learned potential PET-MAD-S 1.6 (with VASP's single points, to correct its pressure), 6 runs (98 to 101 atoms): 4,718 to 7,841 s each on 4 vCPUs (AMD EPYC).", "r²SCAN+rVV10 relaxation in VASP, 6 runs (98 to 101 atoms): 284 to 434 s each on 16 vCPUs (AMD EPYC, Intel Xeon).", "r²SCAN response to a field in VASP, 4 runs (101 atoms): 758 to 2,336 s each on 16 vCPUs (AMD EPYC, Intel Xeon).", "r²SCAN+rVV10 force constants in VASP, 4 runs (101 atoms): 535 to 995 s each on 16 vCPUs (AMD EPYC, Intel Xeon).", "r²SCAN+rVV10 elastic constants in VASP, 6 runs (98 to 101 atoms): 769 to 1,351 s each on 16 vCPUs (AMD EPYC, Intel Xeon).", "HSE06 levels in VASP, 4 runs (101 atoms): 175 to 377 s each on 16 vCPUs (AMD EPYC, Intel Xeon).", "r²SCAN optical spectrum in VASP, 4 runs (101 atoms): 574 to 747 s each on 16 vCPUs (AMD EPYC, Intel Xeon)."]}